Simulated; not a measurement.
{"material": "amorphous Ga₀.₉Si₀.₁O₁.₅₅ on SiGe", "family": "amorphous insulators on silicon, germanium and other cubic channels", "design": {"channel": "SiGe", "host": "Ga", "guest": "Si", "share": 0.1, "nitrogen": 0}, "what": "one periodic stack of amorphous Ga₀.₉Si₀.₁O₁.₅₅ and SiGe(001), with two interfaces", "formula": "Ga50Ge44O103Si50", "method": "A stack is periodic, with two abrupt interfaces on SiGe(001), and has no native oxide, interlayer, hydrogen or fixed charge. The insulator has just enough extra anions to take the electrons of the faces' cut bonds. The channel is an unstrained, ordered cell of eight atoms, and not a random alloy. The insulator was melted and quenched between the faces by the learned potential PET-MAD, with every mass set to 25 u, under restraints that keep the channel whole, its back bonds free of anions, the anions apart and the film unpolarised. Then r²SCAN relaxed it for up to about eight steps at one k-point, with the channel's inner planes held, and lined up the two sides by the potentials at their atoms. The insulator's edges are medians over 6 cells of the glass alone, which PET-MAD quenched and r²SCAN relaxed. They are from PBE0 with 1/ε∞ of exact exchange, in one snapshot of PET-MAD's zero-point and 300 K vibrations. The channel's edges are HSE06's at r²SCAN's lattice, with the valence edge raised as spin–orbit coupling raises r²SCAN's. The code is our DFT code, but for the channel's lattice and spin–orbit shift and the glass's ε∞, which are VASP's.", "check_against_measurements": {"summary": "This method failed its check, against internal photoemission from one group on 12 channels and photoemission from seven groups on silicon. Between channels, a change in the insulator's conduction edge over the channel's valence edge was 0.68 eV off (root mean square), where 0.5 was allowed and predicting no change gives 0.70. A change of insulator was 0.69 eV off for electrons, against 0.64, and 0.87 for holes, against 0.92. Without silica, both were about twice as far off as predicting no change. Against internal photoemission, the conduction edges of insulators other than silica lay 0.5 eV too low on silicon, on average, and 0.5 eV too high on germanium. Barriers for holes were 0.7 eV too high on average, and Al₂O₃'s and HfO₂'s on silicon 0.9 to 2.3 eV too high. Nine of the alloy channels weren't compared, SiGe among them. The channel's gap, which the barrier for electrons subtracts, is unchecked, as are the density, the permittivity and the bonds.", "properties": {}}, "caveats": ["The potential feels no long-range field, and it sets where the ions near the interface end up, and so the interface's dipole. Melting eight pairs again in r²SCAN moved their mean barriers by up to 0.7 eV, and the standard errors leave that out.", "A stack has a gap if r²SCAN gives it over 0.3 eV at its one k-point. The others are averaged in, and the mean is unsound if they are the majority.", "By our own rule, a cell is partly crystallised if its cations' strongest Bragg peak is over half a perfect crystal's. Glassy ones have 0.15 to 0.4 of it, and some lie between.", "The hybrid's gaps of these glasses can miss those of real films by about 2 eV either way. Silica's is 9.9 eV against a measured 8.9 (Afanas'ev and Stesmans, 2000)."], "this_stack": {"electron_barrier_ev": null, "hole_barrier_ev": null, "r2scan_gap_at_one_k_point_ev": 0.029}, "mean_of_all_stacks": {"electron_barrier_ev": null, "hole_barrier_ev": null, "percent_with_a_gap": 30.0}, "partly_crystallised": false, "strongest_bragg_peak_of_the_cations": 0.161, "mean_atom_of_the_channel_faces": {"bonds_to_insulator_anions": 2.0, "bonds_to_insulator_cations": 0.0, "bonds_along_the_face": 0.0, "share_with_under_four_bonds": 0.062}, "largest_force_left_ev_angstrom": 0.095, "quench_ps": 14.7, "structure_from_learned_potential": {"lattice_angstrom": [[11.106, 0.0, 0.0], [0.0, 11.106, 0.0], [0.0, 0.0, 33.073]], "sites_fractional": [["Si", 0.0373, 0.0194, 0.4237], ["Ge", 0.2321, 0.2363, 0.4111], ["Si", 0.0072, 0.5287, 0.4348], ["Ge", 0.3263, 0.7854, 0.419], ["Si", 0.5134, 0.0029, 0.412], ["Ge", 0.7223, 0.2021, 0.4221], ["Si", 0.5617, 0.5104, 0.4463], ["Ge", 0.7368, 0.7304, 0.4212], ["Si", 0.1144, 0.3973, 0.383], ["Ge", 0.385, 0.1282, 0.3734], ["Si", 0.1395, 0.8728, 0.3825], ["Ge", 0.4115, 0.6149, 0.379], ["Si", 0.615, 0.3788, 0.3866], ["Ge", 0.8865, 0.1164, 0.3801], ["Si", 0.6348, 0.8742, 0.3749], ["Ge", 0.8858, 0.6205, 0.381], ["Si", 0.004, 0.255, 0.339], ["Ge", 0.2459, 0.9994, 0.3356], ["Si", 0.0081, 0.7516, 0.339], ["Ge", 0.2519, 0.5095, 0.3387], ["Si", 0.5089, 0.2613, 0.3366], ["Ge", 0.7561, 0.0032, 0.3351], ["Si", 0.5095, 0.7517, 0.3344], ["Ge", 0.7476, 0.4963, 0.3398], ["Si", 0.1223, 0.125, 0.2938], ["Ge", 0.3778, 0.375, 0.2938], ["Si", 0.1223, 0.625, 0.2938], ["Ge", 0.3778, 0.875, 0.2938], ["Si", 0.6223, 0.125, 0.2938], ["Ge", 0.8778, 0.375, 0.2938], ["Si", 0.6223, 0.625, 0.2938], ["Ge", 0.8778, 0.875, 0.2938], ["Si", 0.0027, 0.0, 0.2519], ["Ge", 0.2472, 0.25, 0.2519], ["Si", 0.0027, 0.5, 0.2519], ["Ge", 0.2472, 0.75, 0.2519], ["Si", 0.5027, 0.0, 0.2519], ["Ge", 0.7472, 0.25, 0.2519], ["Si", 0.5027, 0.5, 0.2519], ["Ge", 0.7472, 0.75, 0.2519], ["Si", 0.1223, 0.375, 0.2099], ["Ge", 0.3778, 0.125, 0.2099], ["Si", 0.1223, 0.875, 0.2099], ["Ge", 0.3778, 0.625, 0.2099], ["Si", 0.6223, 0.375, 0.2099], ["Ge", 0.8778, 0.125, 0.2099], ["Si", 0.6223, 0.875, 0.2099], ["Ge", 0.8778, 0.625, 0.2099], ["Si", 0.0027, 0.25, 0.1679], ["Ge", 0.2472, 0.0, 0.1679], ["Si", 0.0027, 0.75, 0.1679], ["Ge", 0.2472, 0.5, 0.1679], ["Si", 0.5027, 0.25, 0.1679], ["Ge", 0.7472, 0.0, 0.1679], ["Si", 0.5027, 0.75, 0.1679], ["Ge", 0.7472, 0.5, 0.1679], ["Si", 0.1223, 0.125, 0.1259], ["Ge", 0.3778, 0.375, 0.1259], ["Si", 0.1223, 0.625, 0.1259], ["Ge", 0.3778, 0.875, 0.1259], ["Si", 0.6223, 0.125, 0.1259], ["Ge", 0.8778, 0.375, 0.1259], ["Si", 0.6223, 0.625, 0.1259], ["Ge", 0.8778, 0.875, 0.1259], ["Si", 0.0038, 0.9987, 0.0829], ["Ge", 0.2466, 0.2501, 0.0825], ["Si", 0.0011, 0.5054, 0.0836], ["Ge", 0.2518, 0.7422, 0.0843], ["Si", 0.5004, 0.0026, 0.0863], ["Ge", 0.7505, 0.2428, 0.0833], ["Si", 0.5046, 0.4974, 0.0828], ["Ge", 0.7494, 0.7468, 0.0824], ["Si", 0.1254, 0.3852, 0.0422], ["Ge", 0.3742, 0.1158, 0.0426], ["Si", 0.1185, 0.8602, 0.0443], ["Ge", 0.3869, 0.6259, 0.0403], ["Si", 0.6147, 0.3589, 0.0423], ["Ge", 0.8856, 0.1244, 0.0389], ["Si", 0.6216, 0.8822, 0.0459], ["Ge", 0.8789, 0.6242, 0.0378], ["Si", 0.9909, 0.2788, 0.0013], ["Ge", 0.2593, 0.9659, 0.0026], ["Si", 0.027, 0.7294, 0.9958], ["Ge", 0.2434, 0.5195, 0.996], ["Si", 0.514, 0.2111, 0.9995], ["Ge", 0.7334, 0.0089, 0.9992], ["Si", 0.489, 0.7808, 0.0033], ["Ge", 0.7621, 0.4645, 0.0023], ["Ga", 0.4774, 0.6853, 0.7567], ["O", 0.0124, 0.3946, 0.7522], ["O", 0.4962, 0.6719, 0.5386], ["Ga", 0.209, 0.6114, 0.5879], ["Ga", 0.4761, 0.0777, 0.5435], ["Ga", 0.8601, 0.4082, 0.7288], ["O", 0.8703, 0.3488, 0.8177], ["Ga", 0.9122, 0.2079, 0.7912], ["O", 0.6046, 0.0912, 0.4372], ["O", 0.2094, 0.7778, 0.5996], ["O", 0.5875, 0.1902, 0.5271], ["Ga", 0.732, 0.4072, 0.6426], ["O", 0.9237, 0.8046, 0.8688], ["Ga", 0.9081, 0.5235, 0.5848], ["O", 0.4707, 0.4245, 0.5606], ["O", 0.8243, 0.2325, 0.7444], ["O", 0.5005, 0.6303, 0.9032], ["O", 0.2716, 0.736, 0.7029], ["Ga", 0.834, 0.6568, 0.8677], ["Si", 0.5932, 0.7289, 0.9201], ["O", 0.4178, 0.9158, 0.4348], ["O", 0.9869, 0.9661, 0.4658], ["O", 0.3328, 0.6941, 0.7898], ["Ga", 0.7624, 0.4267, 0.91], ["Ga", 0.7186, 0.423, 0.8154], ["O", 0.9505, 0.371, 0.5963], ["O", 0.7599, 0.937, 0.953], ["Ga", 0.1003, 0.1111, 0.9314], ["O", 0.9801, 0.7927, 0.9556], ["O", 0.805, 0.2053, 0.4678], ["O", 0.0448, 0.9841, 0.6951], ["Ga", 0.8137, 0.6697, 0.6676], ["O", 0.266, 0.1057, 0.8086], ["Ga", 0.59, 0.9066, 0.7689], ["O", 0.7097, 0.4592, 0.7589], ["O", 0.6442, 0.1512, 0.674], ["O", 0.4972, 0.1275, 0.883], ["O", 0.6198, 0.2658, 0.8174], ["Ga", 0.0455, 0.9387, 0.5152], ["O", 0.6759, 0.7571, 0.6759], ["O", 0.0823, 0.4952, 0.8235], ["O", 0.3868, 0.2266, 0.6506], ["Ga", 0.0243, 0.7917, 0.599], ["Ga", 0.5487, 0.4506, 0.7342], ["O", 0.662, 0.4607, 0.4767], ["O", 0.6, 0.6461, 0.4318], ["O", 0.2147, 0.3007, 0.5854], ["O", 0.5793, 0.7256, 0.9698], ["Si", 0.6262, 0.8505, 0.6422], ["Ga", 0.9436, 0.0741, 0.5831], ["Ga", 0.2578, 0.3409, 0.6359], ["O", 0.8278, 0.1065, 0.8287], ["O", 0.7921, 0.0945, 0.5627], ["O", 0.4498, 0.9018, 0.5486], ["Ga", 0.9851, 0.4066, 0.8555], ["Ga", 0.1984, 0.7538, 0.7579], ["O", 0.0776, 0.2335, 0.966], ["O", 0.7641, 0.3479, 0.5384], ["Ga", 0.3779, 0.2136, 0.9121], ["O", 0.4557, 0.5835, 0.7124], ["O", 0.9457, 0.8336, 0.546], ["O", 0.6547, 0.4473, 0.8662], ["O", 0.121, 0.2348, 0.659], ["O", 0.1815, 0.8446, 0.5211], ["O", 0.6374, 0.7439, 0.768], ["Ga", 0.9724, 0.9592, 0.7454], ["Ga", 0.8919, 0.8913, 0.9244], ["O", 0.0093, 0.2596, 0.8778], ["Ga", 0.9024, 0.9455, 0.6591], ["O", 0.741, 0.2564, 0.9006], ["O", 0.0765, 0.9752, 0.8494], ["O", 0.2469, 0.4212, 0.7759], ["O", 0.4296, 0.2504, 0.9623], ["O", 0.8194, 0.7405, 0.4663], ["O", 0.4348, 0.4965, 0.4695], ["O", 0.1813, 0.9257, 0.7594], ["Si", 0.5555, 0.7921, 0.5534], ["O", 0.8013, 0.5963, 0.8165], ["O", 0.7325, 0.9539, 0.6351], ["Ga", 0.6679, 0.1112, 0.8098], ["Ga", 0.7527, 0.1871, 0.5179], ["Ga", 0.9695, 0.2819, 0.6408], ["O", 0.9454, 0.8596, 0.789], ["Ga", 0.6021, 0.3381, 0.5566], ["O", 0.8468, 0.5958, 0.7184], ["O", 0.5858, 0.967, 0.8229], ["O", 0.1812, 0.9911, 0.9577], ["O", 0.6096, 0.4123, 0.6815], ["Ga", 0.2986, 0.3143, 0.7331], ["O", 0.339, 0.896, 0.8595], ["O", 0.791, 0.5551, 0.6268], ["O", 0.129, 0.6306, 0.9854], ["O", 0.8974, 0.5099, 0.8894], ["O", 0.2603, 0.4137, 0.691], ["O", 0.9306, 0.4448, 0.4647], ["O", 0.0866, 0.6253, 0.4596], ["O", 0.4307, 0.3552, 0.8856], ["Ga", 0.3094, 0.5757, 0.6826], ["Ga", 0.4218, 0.5344, 0.5235], ["O", 0.9283, 0.7759, 0.6502], ["O", 0.2555, 0.5823, 0.5355], ["O", 0.1316, 0.7593, 0.8249], ["O", 0.6237, 0.1238, 0.9862], ["Si", 0.0186, 0.8526, 0.8323], ["O", 0.7327, 0.7069, 0.9068], ["O", 0.3031, 0.007, 0.6762], ["O", 0.9485, 0.0499, 0.9143], ["Ga", 0.8733, 0.1671, 0.8816], ["O", 0.278, 0.0277, 0.5952], ["Ga", 0.3936, 0.5108, 0.9059], ["O", 0.3252, 0.7278, 0.4676], ["Si", 0.1841, 0.0709, 0.771], ["O", 0.2829, 0.5279, 0.6291], ["Ga", 0.2299, 0.0269, 0.8554], ["O", 0.2249, 0.1614, 0.7336], ["O", 0.678, 0.8345, 0.5324], ["O", 0.8822, 0.1379, 0.6343], ["O", 0.4649, 0.3029, 0.7313], ["O", 0.5346, 0.0813, 0.5982], ["O", 0.1347, 0.1268, 0.4336], ["O", 0.2364, 0.1389, 0.8968], ["O", 0.3814, 0.8669, 0.9866], ["O", 0.6937, 0.484, 0.9548], ["O", 0.8819, 0.3644, 0.9849], ["O", 0.8316, 0.9708, 0.7134], ["Ga", 0.498, 0.9627, 0.8709], ["Ga", 0.7652, 0.6376, 0.7645], ["Ga", 0.2857, 0.7421, 0.8449], ["Ga", 0.5847, 0.2856, 0.8722], ["O", 0.0353, 0.1009, 0.7745], ["Ga", 0.6987, 0.119, 0.6149], ["O", 0.0103, 0.9543, 0.6141], ["O", 0.2912, 0.4796, 0.9471], ["O", 0.3327, 0.1201, 0.5224], ["Ga", 0.815, 0.7524, 0.5206], ["Ga", 0.1964, 0.6854, 0.4951], ["Si", 0.1028, 0.4857, 0.7754], ["Ga", 0.285, 0.8855, 0.5639], ["Ga", 0.162, 0.0904, 0.6816], ["O", 0.5007, 0.5243, 0.7862], ["O", 0.6467, 0.0566, 0.757], ["Ga", 0.8073, 0.4628, 0.4999], ["O", 0.862, 0.3615, 0.6757], ["O", 0.3107, 0.5787, 0.8584], ["O", 0.0665, 0.0859, 0.5452], ["Ga", 0.3744, 0.8687, 0.6942], ["O", 0.1142, 0.6135, 0.7527], ["O", 0.04, 0.6229, 0.5927], ["O", 0.4991, 0.9132, 0.6595], ["O", 0.8386, 0.5876, 0.5379], ["Ga", 0.4039, 0.0582, 0.6322], ["Ga", 0.5265, 0.268, 0.6761], ["O", 0.6595, 0.2936, 0.6102], ["Ga", 0.7444, 0.1131, 0.7153], ["O", 0.5541, 0.8624, 0.9069], ["Ga", 0.3492, 0.5194, 0.8077], ["Ga", 0.2219, 0.1582, 0.5599], ["O", 0.5851, 0.7814, 0.602], ["O", 0.4495, 0.855, 0.7446]]}, "structure_after_r2scan": {"lattice_angstrom": [[11.106, 0.0, 0.0], [0.0, 11.106, 0.0], [0.0, 0.0, 33.073]], "sites_fractional": [["Si", 0.0288, 0.0206, 0.4219], ["Ge", 0.2287, 0.2361, 0.4133], ["Si", 0.0008, 0.5316, 0.434], ["Ge", 0.3154, 0.7935, 0.4203], ["Si", 0.5054, 0.0055, 0.4105], ["Ge", 0.7148, 0.2034, 0.4211], ["Si", 0.5558, 0.5116, 0.4421], ["Ge", 0.7272, 0.7313, 0.419], ["Si", 0.1109, 0.3965, 0.385], ["Ge", 0.3768, 0.1311, 0.3729], ["Si", 0.1328, 0.8743, 0.3816], ["Ge", 0.388, 0.6341, 0.3755], ["Si", 0.6118, 0.3764, 0.3847], ["Ge", 0.8811, 0.1209, 0.3791], ["Si", 0.6298, 0.8778, 0.3749], ["Ge", 0.88, 0.6225, 0.381], ["Si", 0.0038, 0.256, 0.3388], ["Ge", 0.2438, 0.9978, 0.3352], ["Si", 0.005, 0.7496, 0.3385], ["Ge", 0.2466, 0.5018, 0.3385], ["Si", 0.5056, 0.2582, 0.3358], ["Ge", 0.754, 0.0022, 0.3347], ["Si", 0.5101, 0.7532, 0.3336], ["Ge", 0.7461, 0.4953, 0.3392], ["Si", 0.1223, 0.125, 0.2938], ["Ge", 0.3778, 0.375, 0.2938], ["Si", 0.1223, 0.625, 0.2938], ["Ge", 0.3778, 0.875, 0.2938], ["Si", 0.6223, 0.125, 0.2938], ["Ge", 0.8778, 0.375, 0.2938], ["Si", 0.6223, 0.625, 0.2938], ["Ge", 0.8778, 0.875, 0.2938], ["Si", 0.0027, 0.0, 0.2519], ["Ge", 0.2472, 0.25, 0.2519], ["Si", 0.0027, 0.5, 0.2519], ["Ge", 0.2472, 0.75, 0.2519], ["Si", 0.5027, 0.0, 0.2519], ["Ge", 0.7472, 0.25, 0.2519], ["Si", 0.5027, 0.5, 0.2519], ["Ge", 0.7472, 0.75, 0.2519], ["Si", 0.1223, 0.375, 0.2099], ["Ge", 0.3778, 0.125, 0.2099], ["Si", 0.1223, 0.875, 0.2099], ["Ge", 0.3778, 0.625, 0.2099], ["Si", 0.6223, 0.375, 0.2099], ["Ge", 0.8778, 0.125, 0.2099], ["Si", 0.6223, 0.875, 0.2099], ["Ge", 0.8778, 0.625, 0.2099], ["Si", 0.0027, 0.25, 0.1679], ["Ge", 0.2472, 0.0, 0.1679], ["Si", 0.0027, 0.75, 0.1679], ["Ge", 0.2472, 0.5, 0.1679], ["Si", 0.5027, 0.25, 0.1679], ["Ge", 0.7472, 0.0, 0.1679], ["Si", 0.5027, 0.75, 0.1679], ["Ge", 0.7472, 0.5, 0.1679], ["Si", 0.1223, 0.125, 0.1259], ["Ge", 0.3778, 0.375, 0.1259], ["Si", 0.1223, 0.625, 0.1259], ["Ge", 0.3778, 0.875, 0.1259], ["Si", 0.6223, 0.125, 0.1259], ["Ge", 0.8778, 0.375, 0.1259], ["Si", 0.6223, 0.625, 0.1259], ["Ge", 0.8778, 0.875, 0.1259], ["Si", 0.0009, 0.0005, 0.0827], ["Ge", 0.2433, 0.2524, 0.0823], ["Si", 0.0003, 0.5047, 0.0826], ["Ge", 0.2492, 0.7442, 0.0846], ["Si", 0.4983, 0.0039, 0.0863], ["Ge", 0.7471, 0.2457, 0.0826], ["Si", 0.5024, 0.4983, 0.0828], ["Ge", 0.7484, 0.7487, 0.0826], ["Si", 0.1211, 0.3831, 0.0393], ["Ge", 0.37, 0.1169, 0.0427], ["Si", 0.1144, 0.861, 0.0441], ["Ge", 0.3827, 0.6265, 0.0403], ["Si", 0.6101, 0.3619, 0.0406], ["Ge", 0.8806, 0.1252, 0.0377], ["Si", 0.6188, 0.8828, 0.0458], ["Ge", 0.8751, 0.6254, 0.0371], ["Si", 0.9813, 0.2787, 0.9986], ["Ge", 0.2591, 0.9619, 0.0041], ["Si", 0.0205, 0.7322, 0.9959], ["Ge", 0.2359, 0.5261, 0.996], ["Si", 0.5051, 0.2147, 0.9992], ["Ge", 0.7219, 0.0144, 0.9992], ["Si", 0.4858, 0.781, 0.0042], ["Ge", 0.7577, 0.468, 0.0015], ["Ga", 0.454, 0.7022, 0.7509], ["O", 0.0065, 0.395, 0.7464], ["O", 0.493, 0.6865, 0.5307], ["Ga", 0.191, 0.6192, 0.5877], ["Ga", 0.4584, 0.0951, 0.5411], ["Ga", 0.841, 0.381, 0.7381], ["O", 0.8303, 0.3669, 0.8038], ["Ga", 0.8953, 0.2003, 0.799], ["O", 0.5966, 0.0946, 0.4353], ["O", 0.1922, 0.7882, 0.5957], ["O", 0.5723, 0.2066, 0.5254], ["Ga", 0.7107, 0.4182, 0.6459], ["O", 0.9191, 0.7913, 0.8642], ["Ga", 0.8876, 0.5356, 0.5877], ["O", 0.4616, 0.4433, 0.5573], ["O", 0.8107, 0.2145, 0.7472], ["O", 0.5081, 0.6278, 0.901], ["O", 0.254, 0.7458, 0.7013], ["Ga", 0.8166, 0.6565, 0.8654], ["Si", 0.5865, 0.7352, 0.9201], ["O", 0.4118, 0.9188, 0.4347], ["O", 0.9733, 0.9657, 0.463], ["O", 0.3266, 0.6915, 0.7886], ["Ga", 0.7504, 0.4205, 0.9096], ["Ga", 0.6673, 0.4388, 0.812], ["O", 0.9293, 0.3835, 0.6005], ["O", 0.7433, 0.947, 0.9517], ["Ga", 0.0875, 0.0929, 0.9341], ["O", 0.9674, 0.7957, 0.956], ["O", 0.7951, 0.205, 0.467], ["O", 0.0195, 0.9909, 0.6929], ["Ga", 0.7895, 0.6898, 0.6684], ["O", 0.2432, 0.1115, 0.8073], ["Ga", 0.5621, 0.9122, 0.7694], ["O", 0.6939, 0.4721, 0.7519], ["O", 0.6249, 0.161, 0.673], ["O", 0.4757, 0.1305, 0.884], ["O", 0.5905, 0.268, 0.8168], ["Ga", 0.0287, 0.9494, 0.5135], ["O", 0.6431, 0.7671, 0.6718], ["O", 0.052, 0.5091, 0.8164], ["O", 0.3667, 0.234, 0.6474], ["Ga", 0.0057, 0.8035, 0.597], ["Ga", 0.5291, 0.4534, 0.7331], ["O", 0.6643, 0.4691, 0.47], ["O", 0.5873, 0.6462, 0.4244], ["O", 0.1967, 0.3106, 0.584], ["O", 0.5735, 0.7281, 0.9691], ["Si", 0.5999, 0.8629, 0.6384], ["Ga", 0.9279, 0.0907, 0.5819], ["Ga", 0.233, 0.3473, 0.6358], ["O", 0.7943, 0.098, 0.8299], ["O", 0.7763, 0.1089, 0.5616], ["O", 0.434, 0.9156, 0.5431], ["Ga", 0.946, 0.4146, 0.8428], ["Ga", 0.1827, 0.7579, 0.758], ["O", 0.0506, 0.2313, 0.9588], ["O", 0.7505, 0.3618, 0.5361], ["Ga", 0.3558, 0.2189, 0.9127], ["O", 0.4229, 0.5791, 0.7161], ["O", 0.9315, 0.8425, 0.5436], ["O", 0.6378, 0.4405, 0.8675], ["O", 0.0964, 0.2394, 0.6565], ["O", 0.1679, 0.8581, 0.5169], ["O", 0.6083, 0.7496, 0.7672], ["Ga", 0.9464, 0.9624, 0.7429], ["Ga", 0.8636, 0.8756, 0.9242], ["O", 0.9693, 0.2486, 0.8516], ["Ga", 0.8809, 0.9584, 0.6561], ["O", 0.7319, 0.2523, 0.8999], ["O", 0.0608, 0.971, 0.8454], ["O", 0.2339, 0.4212, 0.7768], ["O", 0.4179, 0.2518, 0.962], ["O", 0.8002, 0.7281, 0.4664], ["O", 0.4302, 0.5003, 0.4662], ["O", 0.1683, 0.9306, 0.7557], ["Si", 0.5416, 0.8084, 0.5485], ["O", 0.7586, 0.6041, 0.8161], ["O", 0.7072, 0.9651, 0.6319], ["Ga", 0.6397, 0.1155, 0.8088], ["Ga", 0.7377, 0.2014, 0.5169], ["Ga", 0.9418, 0.2924, 0.6451], ["O", 0.9301, 0.8568, 0.7854], ["Ga", 0.5907, 0.3529, 0.5567], ["O", 0.8377, 0.6517, 0.7195], ["O", 0.5556, 0.9732, 0.8222], ["O", 0.1854, 0.9869, 0.9576], ["O", 0.5751, 0.4219, 0.6781], ["Ga", 0.2799, 0.3141, 0.7343], ["O", 0.3189, 0.9017, 0.8586], ["O", 0.772, 0.5653, 0.6296], ["O", 0.1237, 0.6369, 0.9827], ["O", 0.8778, 0.5051, 0.8839], ["O", 0.2398, 0.4104, 0.6914], ["O", 0.9272, 0.4521, 0.4663], ["O", 0.0793, 0.6348, 0.4565], ["O", 0.4131, 0.3581, 0.8858], ["Ga", 0.2707, 0.578, 0.6866], ["Ga", 0.4113, 0.55, 0.5194], ["O", 0.899, 0.7907, 0.644], ["O", 0.2453, 0.5957, 0.535], ["O", 0.1238, 0.7614, 0.8171], ["O", 0.6147, 0.1288, 0.9845], ["Si", 0.0053, 0.8482, 0.828], ["O", 0.7325, 0.7316, 0.9065], ["O", 0.275, 0.0163, 0.6712], ["O", 0.9383, 0.0386, 0.9118], ["Ga", 0.8556, 0.1532, 0.8816], ["O", 0.2631, 0.0375, 0.5899], ["Ga", 0.3893, 0.5176, 0.9055], ["O", 0.3163, 0.729, 0.4678], ["Si", 0.1619, 0.0718, 0.7701], ["O", 0.2486, 0.5345, 0.6312], ["Ga", 0.2095, 0.033, 0.8543], ["O", 0.2024, 0.1636, 0.7325], ["O", 0.6669, 0.8534, 0.5297], ["O", 0.861, 0.1455, 0.6339], ["O", 0.4458, 0.3027, 0.7302], ["O", 0.5153, 0.0962, 0.5955], ["O", 0.1275, 0.1248, 0.4327], ["O", 0.213, 0.1433, 0.8963], ["O", 0.3786, 0.8649, 0.986], ["O", 0.694, 0.4957, 0.9532], ["O", 0.8733, 0.3659, 0.9823], ["O", 0.8063, 0.9714, 0.7104], ["Ga", 0.4752, 0.9664, 0.8715], ["Ga", 0.7444, 0.6493, 0.7629], ["Ga", 0.2743, 0.7449, 0.8431], ["Ga", 0.5657, 0.2838, 0.8726], ["O", 0.0132, 0.0978, 0.7731], ["Ga", 0.6791, 0.1318, 0.6138], ["O", 0.9929, 0.9675, 0.6113], ["O", 0.2901, 0.4891, 0.9474], ["O", 0.3173, 0.1414, 0.5192], ["Ga", 0.7992, 0.7614, 0.5199], ["Ga", 0.1817, 0.6958, 0.4943], ["Si", 0.0931, 0.487, 0.7703], ["Ga", 0.2705, 0.8943, 0.5604], ["Ga", 0.1371, 0.0987, 0.6815], ["O", 0.5003, 0.4976, 0.7903], ["O", 0.619, 0.0605, 0.7559], ["Ga", 0.7991, 0.4794, 0.4992], ["O", 0.8337, 0.3652, 0.6811], ["O", 0.303, 0.5841, 0.8585], ["O", 0.0485, 0.0981, 0.5424], ["Ga", 0.3473, 0.8816, 0.6908], ["O", 0.1218, 0.6077, 0.7442], ["O", 0.0222, 0.6341, 0.5906], ["O", 0.471, 0.9248, 0.6544], ["O", 0.8208, 0.5989, 0.5394], ["Ga", 0.3822, 0.0684, 0.6291], ["Ga", 0.5017, 0.2724, 0.6759], ["O", 0.6488, 0.3066, 0.6091], ["Ga", 0.7193, 0.1122, 0.7151], ["O", 0.5386, 0.8636, 0.9052], ["Ga", 0.3458, 0.5155, 0.8091], ["Ga", 0.2041, 0.171, 0.5571], ["O", 0.562, 0.7955, 0.5973], ["O", 0.4277, 0.8682, 0.7399]]}, "definitions": "The barrier for holes is the channel's valence edge less the insulator's, and that for electrons is the insulator's conduction edge less the channel's. By our own rule, the glass's valence edge passes over one filled level for every 20 anions, which in oxides usually puts it 0.2 to 0.7 eV under the highest, and with nitrogen can put it further. Its conduction edge passes over up to as many empty levels that are spread over fewer than ten atoms.", "notes_on_the_results": {"why_null": "Most of this design's stacks have no gap, so charge can cross their interfaces and pin the line-up. The mean barriers are left null, as are those of each stack with no gap."}, "run_times": ["r²SCAN and HSE06 on the channel's crystal in our DFT code (8 atoms): 40 s on 16 vCPUs (AMD EPYC).", "melt, quench and vibrations of the glass with PET-MAD, 6 runs (125 atoms): 2,671 to 3,158 s each on 4 vCPUs (AMD EPYC).", "r²SCAN relaxation of the glass in our DFT code, 6 runs (125 atoms): 157 to 601 s each on 16 vCPUs (AMD EPYC, Intel Xeon).", "levels of the glass in our DFT code, once with HSE06 and twice with dielectric-dependent PBE0, 6 runs (125 atoms): 372 to 672 s each on 16 vCPUs (AMD EPYC).", "melt and quench of the insulator on the channel with PET-MAD, 10 runs (247 atoms): 687 to 1,580 s each on 16 vCPUs (AMD EPYC, Intel Xeon).", "r²SCAN relaxation of the stack in our DFT code, 10 runs (247 atoms): 205 to 634 s each on 16 vCPUs (AMD EPYC, Intel Xeon)."]}